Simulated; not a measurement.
{"formula": "SmZnTl", "space_group": "P6_3/mmc", "property": "surface energy and work function", "of": {"face": "(1 1 -2 1)", "terminations": ["Sm, with ZnTl at 0.56 Å beneath it as cut", "ZnTl, with Sm at 0.56 Å beneath it as cut"]}, "method": {"name": "r²SCAN on a slab", "program": "our DFT code", "known_error": "In our r²SCAN tests, work functions were 0.2 eV too low on average and up to 0.7 (37 faces of 16 crystals), and five elements' mean surface energies within 21% of measurement; compounds' are untested."}, "notes": ["The surface stress is rough: in our test on one face of a metal, it went from 0.8 to 1.9 N/m with the mesh and the thickness.", "The cut breaks 14.0 Sm–Tl (3.30 Å), 14.0 Sm–Zn (3.30 Å), 6.2 Zn–Tl (2.69 Å) and 1.6 Sm–Sm (3.80 Å) bonds per nm², for the two new faces together.", "The slab's two sides differ, so its energy and stress are their means, and any pair of numbers is in the order of the terminations.", "The slab is bare and stoichiometric. A learned potential (PET-OMat) chose its cut and starting positions, from which r²SCAN relaxed it, with its middle held. A reconstruction may have been missed, and no other thickness was tried.", "The values leave out spin–orbit coupling.", "The remaining notes are on the crystal's structure and ground state.", "A real form can lie above another if it is made at high pressure or temperature. DFT can also misrank two forms, as r²SCAN puts rutile above anatase, and hcp Co above bcc.", "Sm is calculated as trivalent, with its 4f electrons held in the core, so their moment and levels are left out. Its PAW file is pslibrary's, regenerated with an added f projector that was set by agreement with VASP.", "The ground state's values with spin–orbit coupling are our DFT code's without it, plus the changes that VASP finds in r²SCAN, since our DFT code can't add it with our PAW files that hold 4f electrons in the core."], "caution": "Some of these results are doubtful; see the notes after them.", "values": {"mean_surface_energy_J_per_m2": 1.17, "work_function_eV": [3.56, 3.94], "mean_tensile_surface_stress_averaged_over_directions_N_per_m": 1.2, "outer_atoms_move_out_from_slab_middle_A": [{"Sm": -0.28}, {"Tl": 0.31, "Zn": -0.29}]}, "structure": {"cell": {"a": 4.667, "c": 7.591}, "sites": [["Sm", "2a", 0, 0, 0], ["Zn", "2c", "1/3", "2/3", 0.25], ["Tl", "2d", "1/3", "2/3", 0.75]], "relaxed_in": "r²SCAN", "starting_structure": "a calculated one from the Materials Project", "slab": {"atoms": 30, "thickness_A": 11.2, "surface_cell": {"a": 8.08, "b": 8.91, "gamma": 63.0}}}, "ground_state": {"method": "r²SCAN", "program": "our DFT code", "energy_above_hull_meV_per_atom": 48, "magnetic_order_without_4f_moments": "none"}, "notes_on_the_results": {"notes": ["Relaxed in a learned potential, the crystal itself gains a little by distorting, which may have lowered this surface energy by up to 0.08 J/m².", "Another cut of this face gives 1.15 J/m², as the mean of its two sides.", "Another cut of this face gives 1.16 J/m².", "The remaining notes are on the crystal's structure and ground state.", "The crystal lies 48 meV per atom above another structure of this formula, one from OQMD in space group P6_3mc."]}, "run_times": {"this_property": ["The learned potential PET-OMat, first guess at the structure, which DFT may not use (6 atoms): 9 s on 4 vCPUs (Intel Xeon).", "The learned potential PET-OMat, screening and relaxations of candidate slabs, 4 runs (at most 112 atoms): from 51 s (1 face) to 3.3 min (13 faces) on 16 vCPUs (Intel Xeon), summing to 6.5 min.", "Our DFT code, r²SCAN relaxation in a fixed cell, 7 runs (cell with vacuum): from 55 s (48 atoms, 15 k-points, 5 steps) to 6.6 min (60 atoms, 15 k-points, 9 steps) on 16 vCPUs (AMD EPYC), summing to 21 min.", "Our DFT code, r²SCAN single point, 11 runs: from 26 s (12 atoms, 756 k-points) to 4.0 min (84 atoms, 18 k-points, cell with vacuum) on 16 vCPUs (AMD EPYC), summing to 20 min.", "Our DFT code, r²SCAN single point (6 atoms, 1,512 k-points): 80 s on 4 vCPUs (AMD EPYC).", "Together these used 13 vCPU-hours.", "These runs were for 7 cuts of its faces together."]}}